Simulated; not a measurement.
{"formula": "Sc3Rh3GeAs2", "space_group": "P-62m", "property": "relaxed structure and formation energy", "method": {"name": "r²SCAN", "program": "dft", "known_error": "On compounds other than oxides and halides in our tests, it missed measured formation enthalpies by 0.06 eV per atom and volumes by 1.6% on average. Its competing phases and elements may have used any of our builds. Put on one zero, their energies agreed within 0.13 meV per atom in nine of ten, but about one magnetic run in fifty ended in another state."}, "notes": ["A learned potential took the relaxation's first steps, and DFT finished it. No distortion of lower symmetry was looked for, except any that an order of spins or orbitals brings, so the crystal may be unstable against one.", "The hull is built from a list of measured and predicted phases of these elements, in the same method. Most of those were relaxed by a learned potential and then loosely by DFT, which in a few left the potential's cell as it was.", "In our tests the cohesive energies of 22 transition metals missed by 0.4 eV per atom on average, and a compound carries its elements' errors in proportion.", "The states at the Fermi level are averaged over about 0.1 eV.", "Our list of phases has no other structure of this formula, so none was compared."], "values": {"formation_energy_eV_per_atom": -1.215, "energy_above_hull_meV_per_atom": 0, "cohesive_energy_eV_per_atom": 5.44, "band_gap_eV": 0.0, "states_at_fermi_level_per_eV_per_atom": 0.55, "unenhanced_sommerfeld_coefficient_mJ_per_K2_per_mol_of_atoms": 1.3, "density_g_per_cm3": 7.53, "volume_Å3_per_atom": 16.31, "magnetic_order": "none", "dimensions_of_bonding": 3, "is_polar": false, "nearest_neighbours_Å": {"Rh–Ge": 2.52, "Rh–As": 2.56, "Sc–As": 2.77}, "neighbours": {"Sc": "4 As at 2.77 Å, 1 Ge at 2.78 Å, 6 Rh (2 at 2.94 and 4 at 3.09 Å) and 4 Sc at 3.46 Å", "Rh": "2 Ge at 2.52 Å, 2 As at 2.56 Å, 2 Rh at 2.84 Å and 6 Sc (2 at 2.94 and 4 at 3.09 Å)", "Ge": "6 Rh at 2.52 Å and 3 Sc at 2.78 Å", "As": "3 Rh at 2.56 Å and 6 Sc at 2.77 Å [AsRh₃Sc₆ tricapped trigonal prism]"}, "shortest_distances_of_other_pairs_Å": {"Ge–Ge": 3.83}, "lowest_mixture_of_other_formulas": [{"formula": "ScRhAs", "space_group": "P-62m", "share_of_atoms": 0.292, "formation_energy_eV_per_atom": -1.21, "structure_is_from": "OQMD"}, {"formula": "ScAs", "space_group": "Fm-3m", "share_of_atoms": 0.25, "formation_energy_eV_per_atom": -1.593, "structure_is_from": "the Materials Project"}, {"formula": "Sc4Rh7Ge6", "space_group": "Im-3m", "share_of_atoms": 0.236, "formation_energy_eV_per_atom": -0.982, "structure_is_from": "the Materials Project"}, {"formula": "Sc2Rh5Ge", "space_group": "Pbam", "share_of_atoms": 0.222, "formation_energy_eV_per_atom": -0.852, "structure_is_from": "Alexandria"}], "energy_above_that_mixture_meV_per_atom": -42}, "structure": {"cell": {"a": 6.653, "c": 3.83}, "sites": [["Sc", "3f", 0.418, 0, 0], ["Rh", "3g", 0.7536, 0, 0.5], ["Ge", "1a", 0, 0, 0], ["As", "2d", "1/3", "2/3", 0.5]], "relaxed_in": "r²SCAN", "before_relaxation": {"source": "a calculated one from the Open Quantum Materials Database", "space_group": "P-62m", "cell": {"a": 6.696, "c": 3.85}, "sites": [["Sc", "3f", 0.4185, 0, 0], ["Rh", "3g", 0.7534, 0, 0.5], ["Ge", "1a", 0, 0, 0], ["As", "2d", "1/3", "2/3", 0.5]]}}, "notes_on_the_results": {"notes": ["Through its 4 As, Sc shares edges with 6 Sc, and corners with 8 Sc (Sc–As–Sc 138°). That count leaves out Rh and Ge.", "The formation energy is relative to hcp Sc (ferromagnetic in r²SCAN, unlike the real metal; the moments lower that metal by about 40 meV per Sc atom), fcc Rh, diamond Ge and black As (not its usual form).", "The relaxed crystal is itself among the listed phases, one from OQMD.", "No lower state came from starting with parallel or opposed spins."]}, "run_times": {"relaxation_and_ground_state": ["The learned potential PET-MAD, first guess at the structure, which DFT may not use (9 atoms): 11 s on 4 vCPUs (Intel Xeon).", "r²SCAN single point, 11 runs: from 10 s (9 atoms, 324 k-points, light settings) to 39 s (18 atoms, 135 k-points, spin-polarised, light settings) on 4 vCPUs (AMD EPYC), summing to 3.3 min.", "r²SCAN single point, 3 runs (18 atoms, spin-polarised, light settings): from 31 s (180 k-points) to 41 s (162 k-points) on 16 vCPUs (AMD EPYC), summing to 1.7 min.", "r²SCAN relaxation (9 atoms, 360 k-points, 5 steps): 28 s on 4 vCPUs (AMD EPYC).", "r²SCAN single point with band energies (9 atoms, 360 k-points, bands at 144 k-points): 26 s on 4 vCPUs (AMD EPYC).", "Together these used 45 vCPU-minutes."]}}